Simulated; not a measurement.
{"what": "The least recoil energy that knocks WO off a surface, as in sputtering and in the ion step of plasma atomic layer etching", "surface": "bare monoclinic WO₃(001)", "kick": "It's given to the group WO, led by its W, along the outward normal. All its atoms get the same velocity, whereas a real collision usually hits one. Of a recoil of the W alone, only 92% would be the motion of the group as a whole, so its threshold could be quite different.", "series": "Other records change the material, its ending, the modifier, its coverage, the kicked atoms or the angle.", "method": "Born–Oppenheimer molecular dynamics in plane-wave PAW DFT, with r²SCAN in VASP, a cutoff of 400 eV and no dipole correction. It has Γ alone, Gaussian smearing of 0.08 eV, whose free energy it follows, and the PAW files O and W.", "search": "The kicked atoms are given one common velocity, and the rest start still, at 0 K. Velocity Verlet moves them on VASP's forces, with no thermostat and a time step that keeps each move under about 0.1 Å. As bonds stretch, the electrons are solved again from spin-polarised starts, and a lower state is taken. A trial near the threshold then goes back to about where that state became the lower. The energy that it still gains is added to the outward motion of the kicked atoms and their ligands. A trial ends once the leading atom has turned back, or has come clear, with whatever it carries, by 2.5 Å more than the covalent radii's sum and at least 4 Å, or by 0.8 Å less once it's over the whole slab and pulled by under 0.2 eV/Å. One that does neither in 1.6 ps or 700 steps, or that nears the slab's next image, counts as not leaving. One that is clear counts as leaving if it has energy to spare. That is its kinetic energy along the normal, less the binding that remains and the numerical drift of the total energy, of which a hot molecule, or one with atoms that weren't kicked, is charged only its rise's share. The binding comes from the slab and the fragment calculated apart, each neutral and as it stands. Kicks are tried until one that takes it off and one that doesn't lie within 6%. That assumes that a stronger kick never does less, which can fail where the atom runs into others or can take them with it. Where that seemed likely, a weaker kick was tried too.", "limits": "This is one site and one direction, and counts only the first flight. What leaves is taken to be neutral, and the electrons stay in their lowest state that was found. Their total spin is free to change, which a real flight may be too quick for, and would then cost more. There are no vibrations, which would spread the threshold, and no spin–orbit coupling, which would lower it for a heavy open-shell atom. It isn't the ion energy at which sputtering begins, since an ion passes on only part of its energy, and that has to be turned outwards.", "check_against_measurements": "Three thresholds in r²SCAN were checked against electron-beam damage. A threshold's largest part is the energy to free an atom, which was checked by 24 elements' cohesive energies, without zero-point or spin–orbit terms. In r²SCAN those are a mean of 0.36 eV (6%) off, and the differences between elements 0.51 eV (25%), of which 94% have the right sign. The three thresholds meet the marks that were set beforehand, and those differences miss theirs, of 20%. Neither check has a surface of this sort, so it's unchecked.", "slab": "W₃₂O₉₆, over 108 Å². The slab was cut from the bulk crystal, with 4 layers of octahedra, of which the lowest 2 are held. Half of the outer W keep their upright O. Its back is bare and relaxed. The crystal's relaxed lattice is up to 2.5% from the measured one (Acta Cryst. B 25, 1420), and the slab's W planes lie 3 to 4% further apart than in that relaxed crystal. Its lattice is r²SCAN+rVV10's, from our DFT code. Its free atoms were relaxed in r²SCAN in VASP, to a largest force of 0.03 eV/Å.", "threshold_in_r²SCAN": {"eV": 13.2, "between_eV": [13.23, 13.67], "found": "where the spare energy vanishes, by interpolation", "the_W_leaves_just_above_it_as": "WO₃"}, "the_kicked_atoms": {"about": "In r²SCAN, before the kick. Bonds are judged by distance, up to 1.25 times the covalent radii's sum, but none is counted between a compound's cations, and only one for an H on a non-metal. Bader's charges scatter by about 0.1 e between like atoms.", "kicked_mass_Da": 199.8, "depth_of_the_W_under_the_highest_atom_Å": 1.65, "bonds_to_the_rest_Å": {"W–O": [1.84, 1.86, 1.99, 2.05, 2.34]}, "bonds_within_the_group_Å": {"W–O": [1.69]}, "Bader_charges_e": {"the_kicked_W": 2.75, "the_whole_group": 2.07, "mean_of_the_atoms_that_hold_it": {"O": -0.96}}, "the_slab's_gap_on_these_k_points_eV": 1.16}, "frozen_removal_energy": {"about": "The energy to take the kicked atoms far away with every atom frozen, theirs and the slab's, as single points on the r²SCAN structure. The slab and the free atoms are each neutral, and each the lowest that a few starting spins led to. The other methods start from r²SCAN's electronic states, and only rVV10 has long-range dispersion. Nothing relaxes, so it's more than a desorption energy.", "eV": {"r²SCAN": 19.54, "r²SCAN+rVV10": 19.85, "PBEsol": 19.76, "RPBE": 17.48, "HSE06": 19.46}, "the_methods": "agree that it costs energy", "spread_eV": 2.37, "spread_%_of_r²SCAN's": 12.1, "moments_in_r²SCAN_μB": {"free WO": 0, "the slab that is left": 3.88}}, "trials_in_r²SCAN": [{"kick_eV": 12.81, "outcome": "the W turned back", "after_fs": 667, "steps_calculated": 227, "highest_rise_of_the_group's_centre_Å": 4.74, "gained_by_changes_of_spin_state_eV": 0.03, "drift_of_the_total_energy_%_of_the_kick": 4.3}, {"kick_eV": 13.23, "outcome": "WO₃ comes clear, but would fall back", "after_fs": 461, "steps_calculated": 159, "highest_rise_of_the_group's_centre_Å": 5.75, "binding_that_remains_eV": 0.21, "spare_eV": -0.02, "drift_of_the_total_energy_%_of_the_kick": 4.0}, {"kick_eV": 13.67, "outcome": "WO₃ leaves", "after_fs": 368, "steps_calculated": 129, "highest_rise_of_the_group's_centre_Å": 5.62, "binding_that_remains_eV": 0.12, "spare_eV": 0.83, "drift_of_the_total_energy_%_of_the_kick": 3.1}, {"kick_eV": 14.58, "outcome": "WO₃ leaves", "after_fs": 252, "steps_calculated": 92, "highest_rise_of_the_group's_centre_Å": 4.82, "kinetic_energy_along_the_normal_eV": 2.31, "binding_that_remains_eV": 0.19, "spare_eV": 1.94, "drift_of_the_total_energy_%_of_the_kick": 2.2}, {"kick_eV": 16.6, "outcome": "WO₃ leaves", "after_fs": 202, "steps_calculated": 80, "highest_rise_of_the_group's_centre_Å": 4.68, "kinetic_energy_along_the_normal_eV": 4.23, "binding_that_remains_eV": 0.25, "spare_eV": 3.81, "drift_of_the_total_energy_%_of_the_kick": 1.6}, {"kick_eV": 27.66, "outcome": "WO₃ leaves", "after_fs": 115, "steps_calculated": 64, "highest_rise_of_the_group's_centre_Å": 4.42, "kinetic_energy_along_the_normal_eV": 14.18, "binding_that_remains_eV": 0.19, "spare_eV": 13.81, "drift_of_the_total_energy_%_of_the_kick": 0.8}], "the_slowest_flight_that_left": {"about": "In r²SCAN, after the kick of 13.67 eV. The rise, the kinetic energy and the pull are along the normal, for the centre of mass of the kicked atoms with any ligands that hung on them, less any that have broken away. Their moment is that within the PAW spheres, which hold only part of it.", "columns": ["fs", "rise_Å", "kinetic_energy_eV", "the_cell's_potential_energy_eV", "pull_back_eV_per_Å", "moment_μB"], "rows": [[15.33, 0.54, 11.57, 1.67, 6.93, 0.0], [31.24, 1.03, 7.73, 4.01, 8.15, 0.0], [52.18, 1.52, 4.27, 5.06, 4.91, 0.0], [80.25, 2.04, 3.57, 7.36, -1.15, 0.0], [107.25, 2.55, 3.45, 7.57, 2.48, 0.0], [137.25, 3.03, 1.86, 8.77, 3.08, 0.0], [179.51, 3.52, 1.43, 8.96, -1.69, 0.0], [218.5, 4.03, 1.74, 9.22, 1.41, 0.0], [260.5, 4.51, 1.07, 9.98, 0.51, 0.0], [311.5, 5.01, 1.14, 10.56, -0.76, 0.0], [356.5, 5.5, 1.14, 10.53, 0.69, 0.0]], "hardest_pull_eV_per_Å": 8.29, "at_a_rise_of_Å": 0.95, "as_WO₃_comes_clear": {"angle_from_the_normal_deg": 22, "kinetic_energy_of_its_sideways_motion_eV": 0.2, "kinetic_energy_of_its_rotation_and_vibration_eV": 0.08, "kinetic_energy_of_the_slab_eV": 1.98, "largest_move_of_an_atom_of_the_slab_Å": 2.96}}, "tests_of_the_method": {"The frozen removal energy in r²SCAN on a shifted 2×2 mesh": {"eV": 19.84, "difference_eV": 0.3, "difference_%": 1.5}}, "structure": {"about": "In Å, with atoms counted from 0.", "cell": [[10.416, 0.0, 0.0], [-0.042, 10.416, 0.0], [0.0, 0.0, 29.8]], "symbols": ["O", "O", "O", "O", "O", "O", "O", "O", "O", "O", "W", "W", "W", "W", "O", "O", "O", "O", "W", "W", "W", "W", "O", "O", "O", "O", "O", "O", "O", "O", "O", "O", "O", "O", "O", "O", "O", "O", "O", "O", "O", "O", "W", "W", "W", "W", "O", "O", "O", "O", "W", "W", "W", "W", "O", "O", "O", "O", "O", "O", "O", "O", "O", "O", "O", "O", "O", "O", "O", "O", "O", "O", "O", "O", "W", "W", "W", "W", "O", "O", "O", "O", "W", "W", "W", "W", "O", "O", "O", "O", "O", "O", "O", "O", "O", "O", "O", "O", "O", "O", "O", "O", "O", "O", "O", "O", "W", "W", "W", "W", "O", "O", "O", "O", "W", "W", "W", "W", "O", "O", "O", "O", "O", "O", "O", "O", "O", "O"], "positions": [[9.612, 6.32, 2.0], [4.424, 1.112, 2.0], [9.318, 1.441, 2.007], [4.089, 6.649, 2.007], [2.88, 4.854, 3.699], [8.067, 10.062, 3.699], [7.852, 7.489, 3.782], [2.665, 2.281, 3.782], [5.56, 5.126, 3.781], [0.332, 10.335, 3.781], [4.048, 6.331, 3.662], [9.276, 1.123, 3.662], [9.336, 6.256, 3.661], [4.149, 1.048, 3.661], [8.126, 4.812, 3.746], [2.897, 10.02, 3.746], [0.051, 7.768, 4.194], [5.28, 2.56, 4.194], [6.672, 3.763, 4.408], [1.444, 8.971, 4.408], [1.564, 3.659, 4.407], [6.751, 8.867, 4.407], [0.368, 5.108, 4.168], [5.555, 10.316, 4.168], [2.628, 7.508, 4.171], [7.856, 2.3, 4.171], [0.109, 2.528, 4.24], [5.297, 7.736, 4.24], [4.067, 5.947, 5.964], [9.296, 0.739, 5.964], [8.992, 6.228, 5.976], [3.805, 1.02, 5.976], [1.916, 3.687, 6.095], [7.103, 8.895, 6.095], [6.723, 4.072, 6.104], [1.494, 9.28, 6.104], [0.395, 7.387, 7.666], [5.624, 2.179, 7.666], [8.207, 2.538, 7.728], [2.978, 7.746, 7.728], [0.05, 4.708, 7.725], [5.237, 9.916, 7.725], [9.402, 6.202, 7.665], [4.214, 0.994, 7.665], [4.115, 6.31, 7.664], [9.344, 1.102, 7.664], [0.459, 2.131, 7.727], [5.646, 7.339, 7.727], [2.626, 5.152, 8.223], [7.813, 10.36, 8.223], [1.601, 3.622, 8.293], [6.788, 8.83, 8.293], [6.707, 3.694, 8.293], [1.478, 8.902, 8.293], [-0.018, 9.959, 8.222], [5.211, 4.751, 8.222], [8.226, 7.699, 8.233], [3.039, 2.491, 8.233], [7.883, 5.107, 8.284], [2.654, 10.315, 8.284], [9.741, 6.237, 9.857], [4.554, 1.029, 9.857], [9.432, 1.367, 9.868], [4.203, 6.575, 9.868], [1.487, 8.469, 9.983], [6.715, 3.261, 9.983], [1.208, 3.572, 9.993], [6.396, 8.78, 9.993], [3.085, 4.718, 11.526], [8.272, 9.926, 11.526], [7.954, 7.364, 11.652], [2.767, 2.156, 11.652], [5.782, 5.137, 11.643], [0.553, 10.345, 11.643], [4.217, 6.107, 11.549], [9.446, 0.899, 11.549], [9.335, 6.154, 11.55], [4.147, 0.946, 11.55], [8.34, 4.663, 11.566], [3.111, 9.871, 11.566], [0.065, 7.718, 12.185], [5.294, 2.51, 12.185], [6.788, 3.505, 12.2], [1.559, 8.713, 12.2], [1.523, 3.602, 12.2], [6.711, 8.81, 12.2], [0.547, 5.167, 12.09], [5.734, 10.375, 12.09], [2.766, 7.332, 12.114], [7.995, 2.124, 12.114], [0.139, 2.46, 12.232], [5.326, 7.668, 12.232], [4.197, 5.737, 13.736], [9.426, 0.53, 13.736], [9.055, 6.05, 13.744], [3.868, 0.842, 13.744], [1.951, 3.639, 13.891], [7.138, 8.847, 13.891], [6.901, 3.904, 13.896], [1.672, 9.112, 13.896], [0.382, 7.296, 15.554], [5.611, 2.088, 15.555], [8.271, 2.3, 15.684], [3.043, 7.508, 15.684], [0.109, 4.654, 15.711], [5.296, 9.862, 15.711], [9.443, 6.119, 15.431], [4.256, 0.911, 15.431], [4.307, 6.053, 15.436], [9.536, 0.845, 15.436], [0.447, 2.049, 15.613], [5.635, 7.257, 15.613], [2.776, 5.05, 16.196], [7.964, 10.258, 16.196], [1.695, 3.56, 16.216], [6.882, 8.768, 16.216], [6.944, 3.512, 16.193], [1.715, 8.72, 16.193], [0.086, 9.851, 16.054], [5.315, 4.643, 16.054], [8.252, 7.511, 16.069], [3.065, 2.303, 16.069], [8.027, 4.997, 16.246], [2.798, 10.205, 16.246], [1.591, 8.35, 17.839], [6.82, 3.143, 17.839], [1.351, 3.443, 17.868], [6.539, 8.651, 17.868]], "held_atoms": [0, 1, 2, 3, 4, 5, 6, 7, 8, 9, 10, 11, 12, 13, 14, 15, 16, 17, 18, 19, 20, 21, 22, 23, 24, 25, 26, 27, 28, 29, 30, 31, 32, 33, 34, 35, 36, 37, 38, 39, 40, 41, 42, 43, 44, 45, 46, 47, 48, 49, 50, 51, 52, 53, 54, 55, 56, 57, 58, 59, 60, 61, 62, 63], "kicked_atoms": [114, 126], "direction_of_the_kick": [0, 0, 1], "moves_of_over_0.2_Å_by_the_end_of_the_trial_at_13.67_eV": {"O 69": [0.12, 0.19, 0.26], "O 72": [-0.03, 0.07, 0.24], "O 73": [0.0, 0.08, 0.26], "W 75": [-0.02, 0.29, 0.06], "O 78": [-0.01, 0.2, 0.33], "W 82": [-0.05, 0.2, 0.23], "W 84": [0.25, -0.04, 0.05], "W 85": [0.18, -0.1, 0.07], "O 89": [0.07, 0.2, 0.03], "O 92": [-0.29, 0.04, 0.0], "O 93": [-0.31, 0.34, 0.54], "O 94": [0.99, -1.31, 2.0], "O 95": [0.31, -0.03, 0.0], "O 96": [0.35, 0.05, -0.04], "O 98": [-0.21, -0.03, 0.25], "O 99": [0.12, -0.18, 0.05], "O 100": [0.12, -0.16, 1.37], "O 101": [-0.59, 0.19, 0.42], "O 102": [-0.77, -0.26, 0.65], "O 103": [0.01, -0.14, 0.37], "O 104": [-0.67, 0.41, 2.86], "O 105": [0.31, -0.16, 0.01], "W 106": [0.09, -0.37, 1.58], "W 107": [0.24, -0.26, 0.04], "W 109": [-0.49, 0.07, 0.63], "O 110": [-0.74, -0.03, 1.15], "O 111": [0.17, -0.2, -0.51], "O 112": [-0.3, -0.16, 6.86], "O 113": [0.1, -0.52, 0.67], "W 114": [-0.29, 0.56, 5.7], "W 115": [0.23, -0.41, -0.08], "W 116": [-0.49, 0.03, 0.54], "W 117": [-0.24, -0.05, 0.33], "O 119": [-0.46, 0.1, 0.22], "O 120": [0.2, -0.36, -0.16], "O 121": [-1.35, 0.5, 4.74], "O 122": [-0.31, -0.22, 0.67], "O 123": [0.17, 0.14, -0.11], "O 124": [0.31, 0.66, 0.27], "O 125": [-0.73, 0.07, 0.5], "O 126": [-1.44, 0.35, 4.82], "O 127": [-0.13, -0.96, -0.32]}}, "run_times": ["r²SCAN relaxation in VASP (128 atoms): 1,668 s on 32 vCPUs (AMD EPYC).", "single point in VASP (r²SCAN), 9 runs (124 to 128 atoms): 156 to 2,348 s each on 32 vCPUs (AMD EPYC, Intel Xeon).", "single points of a free atom or molecule in VASP, in several spin states (r²SCAN), 6 runs (2 to 4 atoms): 102 to 298 s each on 16 vCPUs (AMD EPYC, Intel Xeon).", "a leg of a r²SCAN trajectory in VASP, 21 runs (128 atoms): 1,366 to 6,286 s each on 32 vCPUs (AMD EPYC, Intel Xeon).", "single points in VASP (r²SCAN, r²SCAN+rVV10, PBEsol, RPBE), 2 runs (126 to 128 atoms): 220 to 718 s each on 32 vCPUs (AMD EPYC, Intel Xeon).", "single points of a free atom or molecule in VASP, in several spin states (r²SCAN, r²SCAN+rVV10, PBEsol, RPBE) (2 atoms): 411 s on 16 vCPUs (AMD EPYC).", "r²SCAN single point in VASP, with Bader's charges by critic2 (128 atoms): 182 s on 32 vCPUs (Intel Xeon).", "single points in VASP (r²SCAN, HSE06), 2 runs (126 to 128 atoms): 882 to 13,448 s each on 32 vCPUs (AMD EPYC).", "single points of a free atom or molecule in VASP, in several spin states (r²SCAN, HSE06) (2 atoms): 432 s on 16 vCPUs (AMD EPYC)."]}